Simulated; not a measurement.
{"formula": "BaCaCu2Ga2", "space_group": "P-3m1", "property": "plasma frequency and Fermi velocity", "method": {"name": "r²SCAN", "program": "The DFT code and BoltzTraP2 26.3.1", "known_error": "In our tests on 28 metals, its plasma frequencies missed the measured ones by 13% in the median and were mostly too high, most of all in the magnets Fe and FeSn, at 1.7 and 2.6 times the measured."}, "notes": ["BoltzTraP2 interpolated the bands from 1258 irreducible k-points. The sums over the Fermi surface are at 300 K, without spin–orbit coupling. The plasma frequency is Drude's, unscreened. All electrons are taken to have one mean free path λ, which isn't calculated. Correlations that make electrons heavier are left out."], "values": {"plasma_frequency_eV": 4.46, "rms_fermi_velocity_1e5_m_per_s": 5.21, "resistivity_times_mean_free_path_1e-16_ohm_m2": 14.1, "lowest_plasma_frequency_eV": 2.01, "highest_plasma_frequency_eV": 5.28, "resistivity_times_mean_free_path_along_best_axis_1e-16_ohm_m2": 10.2, "resistivity_times_mean_free_path_along_worst_axis_1e-16_ohm_m2": 63.1}, "structure": {"cell": {"a": 4.409, "c": 8.255}, "sites": [["Ba", "1a", 0, 0, 0], ["Ca", "1b", 0, 0, 0.5], ["Cu", "2d", "1/3", "2/3", 0.302], ["Ga", "2d", "1/3", "2/3", 0.7036]], "relaxed_in": "r²SCAN", "starting_structure": "a calculated one from the Alexandria database"}, "ground_state": {"method": "r²SCAN", "program": "dft", "energy_above_hull_meV_per_atom": 79, "magnetic_order": "none"}, "notes_on_the_results": {"notes": ["The plasma frequency is 5.28 eV in the ab plane and 2.01 along c, with a root mean square of 4.46. On their own k-mesh, these sums have 0.65 states per eV and atom at the Fermi level.", "The resistivity times λ is 10.2 × 10⁻¹⁶ Ω m² in the ab plane and 63.1 along c, with a harmonic mean of 14.1."]}, "run_times": {"this_property": ["r²SCAN single point with band energies, 2 runs (6 atoms, 375 k-points): 16 s (bands at 76 k-points) and 25 s (bands at 192 k-points) on 4 vCPUs (Intel Xeon).", "r²SCAN single point with band energies, 5 runs (6 atoms, 375 k-points): from 7 s (bands at 415 k-points) to 22 s (bands at 1,258 k-points) on 16 vCPUs, summing to 78 s.", "BoltzTraP2, band interpolation and Boltzmann transport, 4 runs (6 atoms, 5 bands): from 7 s (76 irreducible k-points) to 14 s (1,258 irreducible k-points) on 4 vCPUs (AMD EPYC), summing to 35 s.", "Together these used 26 vCPU-minutes."]}}